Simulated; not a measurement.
{"formula": "AlSnAsO6", "space_group": "P-31c", "property": "band gap", "method": {"name": "HSE06, without phonons or spin–orbit coupling, but for the values that name the coupling", "program": "dft", "known_error": "In our tests on 31 oxides and halides of Zn, Cd, Ga, In, Ge, Sn or Sb, HSE06's gap was nearly always narrower than the measured one, by 0.55 eV on average."}, "notes": ["HSE06's band edges were sought on its k-mesh, at points where the ground state's bands lie at or near their edges, and where its own levels pointed to a narrower gap. So a place that symmetry doesn't fix is usually taken from those bands, and is only rough.", "The change that spin–orbit coupling makes to the gap is from HSE06 made self-consistent with it.", "Coordinates of k are in the reciprocal axes of the conventional cell."], "values": {"band_gap_eV": 3.73, "gap_type": "indirect", "valence_top_at": "near k = (0.2, 0, 0)", "conduction_bottom_at": "Γ", "least_direct_gap_eV": 3.77, "least_direct_gap_at": "Γ", "band_gap_with_spin_orbit_eV": 3.73, "least_direct_gap_with_spin_orbit_eV": 3.77}, "structure": {"cell": {"a": 4.817, "c": 8.808}, "sites": [["Al", "2c", "1/3", "2/3", 0.25], ["Sn", "2b", 0, 0, 0], ["As", "2d", "2/3", "1/3", 0.25], ["O", "12i", 0.0083, 0.3596, 0.6356]], "relaxed_in": "r²SCAN", "starting_structure": "a calculated one from the Alexandria database"}, "ground_state": {"method": "r²SCAN", "program": "dft", "energy_above_hull_meV_per_atom": 11, "band_gap_eV": 2.6, "band_gap_with_spin_orbit_eV": 2.6, "magnetic_order": "none"}, "run_times": {"this_property": ["HSE06 single point with band energies, 2 runs (18 atoms): 15 s (32 k-points, bands at 1 k-point) and 36 s (75 k-points, bands at 4 k-points) on 16 vCPUs (AMD EPYC).", "HSE06+SOC single point with band energies (18 atoms, 32 k-points, bands at 1 k-point): 1.9 min on 16 vCPUs (AMD EPYC).", "Together these used 44 vCPU-minutes."]}}